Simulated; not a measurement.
{"formula": "Ra2MgNpO6", "space_group": "Fm-3m", "property": "magnetic ground state among collinear orders", "method": {"name": "r²SCAN", "program": "dft", "known_error": "On compounds of Ce, Yb and the actinides in our tests, it told rightly whether a magnet has a net moment or is an antiferromagnet in 29 of 41, and gave moments to 30 of 43 that have no magnetic order."}, "notes": ["The moments are spins alone, and a site's is that within a sphere whose radius is about 0.4 of its atom's shortest bond.", "The values with spin–orbit coupling rest on a further run, with no atom moved and the spins started along c. All the others leave it out. A small change in an actinide's spin doesn't show that the coupling matters little.", "Nearly all the compounds of Ra from which the hull is built are copies of like elements' compounds, so a missing competing phase is likelier than usual.", "A partly filled 5f shell has several states in r²SCAN, and a calculation can end in one that is up to 0.1 eV per atom above the lowest, with another gap and another ranking of the magnetic orders.", "The moments on neptunium are the spins alone, without the orbital moment, which opposes the spin and is usually as large or larger. The real moments on neptunium, and their order, may be quite different, or they may vanish.", "r²SCAN puts the filled 5f levels of neptunium too high and the empty ones too low, so the real gap may be much wider than r²SCAN's, as it was by 1.5 to 2 eV in our tests of three dioxides.", "With spin–orbit coupling a gap in r²SCAN is usually too narrow, so it needn't be nearer the real one than the gap without."], "caution": "Some of these results are doubtful; see the notes after them.", "structure": {"cell": {"a": 8.472}, "sites": [["Ra", "8c", 0.25, 0.25, 0.25], ["Mg", "4a", 0, 0, 0], ["Np", "4b", 0.5, 0.5, 0.5], ["O", "24e", 0.2548, 0, 0]], "relaxed_in": "r²SCAN", "starting_structure": "a guess, made by putting other elements into another crystal's structure, with its cell estimated from like compounds, by learned potentials and a fit to DFT's volumes"}, "values": {"magnetic_order": "antiferromagnetic", "kind_of_order_is_decided_in_this_method": true, "net_moment_μB_per_formula_unit": 0.0, "site_moments_μB": {"Np": [1.02, -1.02], "O": [0.04, -0.04]}, "with_spin_orbit": {"sizes_of_spin_moments_μB": {"Np": 0.95}}, "without_it_on_the_same_k_points": {"sizes_of_spin_moments_μB": {"Np": 1.02}}, "list_of_orders": [{"order": "the ground state's order (spins opposed in 2/3 of the Np–Np pairs at 5.99 Å)", "energy_meV_per_magnetic_atom": -0.9}, {"order": "spins opposed in half of the Np–Np pairs at 5.99 Å", "energy_meV_per_magnetic_atom": -0.7}, {"order": "parallel spins", "energy_meV_per_magnetic_atom": 0}, {"order": "no moments", "energy_meV_per_magnetic_atom": 653}]}, "ground_state": {"method": "r²SCAN", "program": "dft", "energy_above_hull_meV_per_atom": 0}, "notes_on_the_results": {"notes": ["By their coarse meshes of k-points, the list's energies can be several meV off.", "Spins are opposed in 2/3 of the Np–Np pairs at 5.99 Å and in none at 8.47 Å. The spins form alternating (100) layers, 4.2 Å apart.", "This is the lowest state found from four collinear starts. The list's distances and energies, per Np, are from rougher runs with fewer k-points, on the structure relaxed from parallel spins. With the full k-points, and relaxed only where that promised a gain, this state lies 1.0 meV per Np below parallel spins. Relaxing this order promised next to no gain, so its structure is the one to which the parallel start relaxed. In the list, the state at +653 is a metal."]}}